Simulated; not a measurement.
{"formula": "Pb5ZrTi4O15", "space_group": "Cmm2", "property": "effective masses", "method": {"name": "r²SCAN without spin–orbit coupling or phonons, as the bare bands' conductivity masses, averaged over each edge's carriers at 300 K", "program": "The DFT code and BoltzTraP2 26.3.1", "known_error": "In our tests against HSE06 with spin–orbit coupling, r²SCAN's mean masses were 8% off for the electrons of 12 semiconductors and 13% off for the holes of nine, which were mostly too light."}, "notes": ["A carrier's mass is the harmonic mean over directions.", "The distance to the next band is the least at one k-point, among the states within 0.1 eV of the edge.", "Spin–orbit coupling on its heavy atoms can change the masses markedly.", "Values are capped at 50 mₑ. A heavier mass is only rough, and the interpolation's noise can make it far too light.", "The calculated cell is nearly 5 copies of a smaller one. That folds the bands, so the next band can be the same one, brought from another wavevector.", "The remaining notes are on the crystal's structure and ground state.", "The gap in r²SCAN is typically 20 to 30% too narrow, by our tests."], "structure": {"cell": {"a": 5.526, "b": 27.645, "c": 4.381}, "sites": [["Pb", "2a", 0, 0, 0], ["Pb", "4e", 0, 0.2004, -0.0056], ["Pb", "4e", 0, 0.3974, 0.9962], ["Zr", "2b", 0, 0.5, 0.4433], ["Ti", "4e", 0, 0.1025, 0.4478], ["Ti", "4e", 0, 0.2991, 0.4461], ["O", "2b", 0, 0.5, 0.8924], ["O", "4c", 0.25, 0.25, 0.3507], ["O", "4e", 0, 0.103, 0.8459], ["O", "4e", 0, 0.2997, 0.8443], ["O", "8f", 0.2403, 0.0529, 0.3517], ["O", "8f", 0.2484, 0.3485, 0.3477]], "relaxed_in": "r²SCAN", "starting_structure": "a calculated one from the Materials Project"}, "values": {"electron_mass_mₑ": 1.2, "electron_masses_by_direction_mₑ": {"along a": 0.69, "along b": 0.92, "along c": "over 50"}, "electron_density_of_states_mass_mₑ": 2.5, "effective_density_of_conduction_states_at_300_K_per_cm3": 1e+20, "distance_to_the_next_conduction_band_eV": 0.33, "hole_mass_mₑ": 0.59, "hole_masses_by_direction_mₑ": {"along a": 0.46, "along b": 0.5, "along c": 1.1}, "hole_density_of_states_mass_mₑ": 1.0, "effective_density_of_valence_states_at_300_K_per_cm3": 2.5e+19, "distance_to_the_next_valence_band_eV": 0.02}, "ground_state": {"method": "r²SCAN", "program": "dft", "energy_above_hull_meV_per_atom": 10, "magnetic_order": "none"}, "notes_on_the_results": {"notes": ["Electrons: 0.69 mₑ along a, 0.92 along b and 54 along c, with a harmonic mean of 1.18. Their density-of-states mass, with all bands and valleys, is 2.52 mₑ. At the edge's own wavevector, the next band lies 0.59 eV higher. Among the states within 0.1 eV of the edge, that vertical distance falls to about 0.33 eV."]}, "run_times": {"this_property": ["r²SCAN single point with band energies, 6 runs (25 atoms, 30 k-points): from 13 s (bands at 40 k-points) to 87 s (bands at 320 k-points) on 16 vCPUs (AMD EPYC), summing to 5.4 min.", "BoltzTraP2, band interpolation and Boltzmann transport (25 atoms, 5 bands, 669 irreducible k-points): 18 s on 4 vCPUs (AMD EPYC).", "Together these used 87 vCPU-minutes."]}}